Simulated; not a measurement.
{"step": "Ti(CH3)2Cp2* → Ti(CH3)Cp2* + CH3*", "covered_by": "N(CH3)2*, 7 in the cell, or 3.9 a nm²", "abbreviations": {"Cp": "cyclopentadienyl, C5H5"}, "face": "C54-TiSi₂(111)", "about": "Part of a network of reactions for the thermal atomic layer deposition of TiSi2 on itself. The slab was cut from the crystal at rev-vdW-DF2's lattice (a = 4.805, b = 8.267, c = 8.541 Å), and is 6.9 Å thick, with its lowest 42% of atoms held and Si outermost. In rev-vdW-DF2 it had the lowest surface energy of 26 endings of 9 low-index faces that aren't polar, each in its smallest cell, at chemical potentials midway between those of the film's equilibria with its two neighbouring solids. In rev-vdW-DF2's tests of this slab with Cl, CO and an adatom, a finer k-mesh than the energies' moved an energy of adsorption by up to 0.01 eV (1.1%), a wider cell (where the site was the same) by 0.006 eV (0.5%), and more held layers by 0.04 eV (3.5%), where the percentages are of those energies' mean size. The film is taken to be this form of the crystal, though it may grow in another, or be amorphous.", "method": "Plane-wave PAW DFT in our DFT code. rev-vdW-DF2 made the structures and vibrations, from starts that learned potentials proposed, and r²SCAN+rVV10, optB88-vdW and RPBE are single points on those structures. optB88-vdW is close kin to rev-vdW-DF2, so their agreement shows little. RPBE has no dispersion, so it binds large fragments too weakly, to the slab and to each other. A star marks what is adsorbed. Energies are electronic, with no zero-point energy unless they say so. PET-MAD ran with D3 dispersion. The slab is Ti32Si64, with its lowest 40 atoms held, in a cell of 1.82 nm² by 30 Å, with a dipole correction. Its k-mesh is 2×2 shifted for structures and 2×2 shifted for energies, which are extrapolated from a Gaussian smearing of 0.2 eV. Each energy had a search for lower electronic states. rev-vdW-DF2's also tested for a magnet, and the other methods have spin only where it found one. In a bond or a structure the slab's atoms are marked (s) and the layer's (l), and z is from the slab's highest atom under the layer alone. Atoms count as bonded within 1.22 times the sum of their covalent radii plus 0.1 Å, and hollows of different stacking aren't told apart. Wavenumbers are with the slab held still, so by the reduced mass the stretch of a bond to one of its atoms is too low, by up to about half where that atom is much the lighter. The layer is held still too, so the stretch of a heavy atom's bond to one of its light atoms can be several times too low. The layer's copies are spectators, and whatever the equation names is added to them. Every structure has that same count, which stay whole on the slab but are arranged anew, and its energy is taken against the layer alone, as its own search arranged it, which needn't be the lowest way. What is added can squeeze the spectators into the rest of a small cell, which can cost more than on a wide face at this coverage. Only a metal atom that is added, bare or in a complex, may bond to spectators, and not if one of its ligands is their like. Any other bond to one counts as another species, and so as another step. Whether such a layer would form, or last at a process's temperature, isn't tested here. Each reactant and product is at its lowest found, in a cell of its own with the whole layer. But Ti(CH3)2Cp2* was sought by landing the free molecule, so a lower form may lie behind a barrier. A path may pass through such a form, and the values still count from the given one.", "the_layer_alone_in_rev-vdW-DF2": {"copies_by_their_bonds": {"N to 1 Si and 1 Ti": 5, "N to 1 Si": 2}}, "search": "The learned potential PET-MAD began 18 scans and 40 guesses with the bonds half made, tried tops in 112 further arrangements of the spectators, and refined the lowest. DFT tried 3 of its lowest paths, and a lower one may exist. Moves between sites, of the spectators too, are taken to be faster than the step.", "known_errors": ["Against 15 barriers of small molecules on Ru, Rh, Ir and NiAl, derived from measurements (three are those of functionals that match molecular beams, one of them RPBE), the mean absolute error was 0.41 eV (46% of the mean size) in rev-vdW-DF2, 0.50 (55%) in r²SCAN+rVV10, 0.35 (39%) in optB88-vdW and 0.16 (18%) in RPBE. On average rev-vdW-DF2 put the 7 from the gas 0.56 eV (77%) too low, the 5 splittings on the surface 0.29 eV (31%) too low and the 3 recombinations 0.28 eV (22%) too high. In rev-vdW-DF2, 29 differences between them of over 0.2 eV (0.87 on average) were 58% off, and 86% had the right sign. So rev-vdW-DF2 missed our pass mark (0.2 eV and 25%, with differences under 50% off and 85% right in sign). RPBE met it. Trends between faces are barely tested. No measured case had a halogen, a precursor or a large ligand, or was on Mo or a silicide.", "In all 26 whole reactions that were checked against tabulated enthalpies (of metal halides, carbonyls and RuO₄), all four methods put the way from the gaseous precursor to the film too far uphill, by a mean 1.6 to 1.9 eV a molecule (47% to 57% of the mean size). Their spread doesn't show this error, and how it's shared among the steps is unknown.", "That check is of clean faces. Among spectators only two values were checked, water's binding among O on Ru and CO's barrier to burning among O on Rh (with 0.44 of a layer, against the measured 0.5), and the mean absolute error was 0.18 eV (20% of the mean size) in rev-vdW-DF2, 0.33 (37%) in r²SCAN+rVV10, 0.18 (21%) in optB88-vdW and 0.27 (30%) in RPBE. These are too few for a pass.", "A lower arrangement may exist. A fragment that is no step's reactant has seldom had such a start.", "Of 161 random states and tops on covered faces, a search twice as long from another seed found one lower by over 0.1 eV for 29 (18%), by 1.12 eV at most, and only a higher one for 25. It found one for 1 of the 2 that had none.", "In 14 random cases with no spin in the narrower cells, VASP's r²SCAN+rVV10 gave the saddles' heights over their two ends within 0.008 eV of this program's on average (1.0% of their mean size), and 0.04 eV at worst."], "outcome": "The top is a saddle that was converged on DFT's forces, with a negative curvature along its mode. DFT relaxations from its two sides gave the structures before and after it. Those could stop at 0.05 eV/Å, so either may be a shelf and no true minimum.", "top_above_the_reactants_eV": {"covered": {"rev-vdW-DF2": 0.86, "r²SCAN+rVV10": 0.9, "optB88-vdW": 0.84, "RPBE": 1.44, "range": "0.60 eV, 59% of their mean size (0.06 eV without RPBE)"}, "clean": {"rev-vdW-DF2": 0.13, "r²SCAN+rVV10": 0.08, "optB88-vdW": 0.19, "RPBE": 0.13}}, "top_above_the_free_molecule_eV": {"covered": {"rev-vdW-DF2": 0.31, "r²SCAN+rVV10": 0.29, "optB88-vdW": 0.08, "RPBE": 1.77, "range": "1.69 eV, 276% of their mean size (0.23 eV without RPBE)", "signs": "agree"}, "clean": {"rev-vdW-DF2": -0.54, "r²SCAN+rVV10": -0.63, "optB88-vdW": -0.62, "RPBE": 0.5}}, "rise_of_the_top_from_the_clean_face_eV": {"rev-vdW-DF2": 0.85, "r²SCAN+rVV10": 0.91, "optB88-vdW": 0.7, "RPBE": 1.27, "range": "0.57 eV, 61% of their mean size (0.21 eV without RPBE)", "signs": "agree"}, "rates": {"about": "By transition-state theory, at kT/h over the highest in free energy of the top and the two sides, with no tunnelling, diffusion or count of equivalent paths. Where two fragments meet, a constant is per site, and is to be multiplied by both coverages. The adsorbate's atoms vibrate harmonically on a rigid slab, with imaginary modes and those under 50 cm⁻¹ raised to that, which understates the entropy of what is loosely bound. They leave out the layer's own vibrations and the entropy of its arrangements. The products apart have no energy here, so no rise to them is counted.", "°C": [200, 300, 400], "forward": {"rev-vdW-DF2_zero_point_change_to_the_top_eV": -0.01, "rev-vdW-DF2_prefactor_over_the_top_at_300_°C_per_s": "6.6e+11", "log10_rate_constant_per_s": {"rev-vdW-DF2": [2.7, 4.3, 5.5], "r²SCAN+rVV10": [2.4, 4.0, 5.2], "optB88-vdW": [2.9, 4.5, 5.6], "RPBE": [-3.4, -0.7, 1.1], "range": [6.3, 5.2, 4.5], "range_without_RPBE": [0.5, 0.5, 0.4]}}, "from_the_gas": {"about": "Of an ideal gas that is trapped at every collision, and then either leaves or takes this step, on 15 sites a nm². It assumes a free way to where the path begins, which may be a ready hole in the layer, so the real chance may be orders of magnitude lower.", "collisions_per_site_and_s_at_10_Pa": [5600.0, 5100.0, 4700.0], "log10_chance_per_collision_if_the_way_in_is_free": {"rev-vdW-DF2": [-9.5, -8.7, -8.1], "r²SCAN+rVV10": [-9.2, -8.5, -7.9], "optB88-vdW": [-7.0, -6.6, -6.3], "RPBE": [-25.0, -21.5, -19.0], "range": [18.0, 14.9, 12.7], "range_without_RPBE": [2.5, 2.1, 1.8]}}}, "in_rev-vdW-DF2": {"apart": {"Ti(CH3)2Cp2*": "it lies clear of the slab"}, "along_the_path": {"before": {"eV_against_the_top_on_the_structures_mesh": -0.78, "parting_Ti1–C2_Å": 2.16, "bonded": "it lies clear of the slab"}, "top": {"eV_against_the_top_on_the_structures_mesh": 0.0, "parting_Ti1–C2_Å": 2.58, "bonded": "C to 1 Si"}, "after": {"eV_against_the_top_on_the_structures_mesh": -0.48, "parting_Ti1–C2_Å": 4.1, "bonded": "C to 1 Si"}}, "at_the_top": {"bonds_to_the_slab_Å": {"C2–Si(s)": [2.41]}, "own_bonds_Å": {"Ti1–C2": 2.58, "Ti1–C6": 2.2, "Ti1–C10": 2.38, "Ti1–C12": 2.4, "C10–C12": 1.41, "Ti1–C14": 2.39, "C12–C14": 1.42, "Ti1–C16": 2.39, "C14–C16": 1.42, "Ti1–C18": 2.38, "C10–C18": 1.42, "C16–C18": 1.41, "Ti1–C20": 2.38, "Ti1–C22": 2.39, "C20–C22": 1.42, "Ti1–C24": 2.39, "C22–C24": 1.41, "Ti1–C26": 2.4, "C24–C26": 1.42, "Ti1–C28": 2.4, "C20–C28": 1.42, "C26–C28": 1.41}, "bader_charge_e": -0.16, "bader_charges_e": {"Ti1": 1.61, "C2": -0.47, "C6": -0.37, "C10": -0.14, "C12": -0.13, "C14": -0.14, "C16": -0.11, "C18": -0.14, "C20": -0.14, "C22": -0.12, "C24": -0.15, "C26": -0.14, "C28": -0.1}, "work_function_eV": {"the_layer_alone": 3.21, "with_it": 3.06}, "moment_of_the_cell_μB": 0.43, "wavenumbers_cm-1": "487i 45 51 59 65 74 104 120 134 189 199 220 237 246 250 267 276 278 301 315 339 401 449 478 545 593 595 597 600 675 694 729 780 789 791 794 804 811 832 833 834 835 884 888 888 899 1011 1011 1020 1021 1060 1062 1066 1067 1118 1133 1134 1253 1255 1336 1338 1367 1368 1372 1373 1405 1414 1430 1431 1436 1437 2912 2979 3012 3032 3129 3130 3132 3136 3143 3150 3153 3156 3165 3165 3203 3213", "to_the_nearest_spectators_Å": ["H4–H(l) 1.90", "H5–H(l) 1.98", "H27–H(l) 2.12"], "structure_Å": "Ti1 0.00 0.00 4.89; C2 0.12 0.03 2.31; H3 0.21 -1.06 2.34; H4 -0.86 0.49 2.30; H5 1.00 0.65 2.44; C6 -2.09 -0.68 4.93; H7 -2.72 -0.08 4.26; H8 -2.20 -1.74 4.66; H9 -2.49 -0.56 5.96; C10 2.09 -0.93 5.55; H11 2.96 -0.29 5.60; C12 1.66 -1.66 4.42; H13 2.16 -1.68 3.45; C14 0.46 -2.34 4.76; H15 -0.14 -2.95 4.10; C16 0.16 -2.05 6.12; H17 -0.70 -2.40 6.67; C18 1.16 -1.17 6.60; H19 1.20 -0.76 7.61; C20 -0.50 1.61 6.57; H21 -0.88 1.27 7.53; C22 0.86 1.79 6.22; H23 1.72 1.62 6.86; C24 0.92 2.20 4.87; H25 1.83 2.40 4.30; C26 -0.41 2.31 4.39; H27 -0.71 2.60 3.38; C28 -1.29 1.95 5.44; H29 -2.37 1.93 5.38; Si(s) 0.30 -0.06 -0.09; H(l) -2.71 0.46 1.85; H(l) 2.79 0.37 1.61; H(l) 1.00 3.56 2.60"}}, "notes": ["In RPBE the reactant lies above the free molecule at this structure, so barriers and rates from that state mean little there."], "run_times": ["a search for a fragment's layers with the learned potential PET-MAD (222 atoms): 10,465 s on 16 vCPUs (Intel Xeon).", "anneals by molecular dynamics, and relaxations with a learned potential, and not DFT (159 atoms): 111 s on one shared H100.", "relaxations with a learned potential, and not DFT (159 atoms): 2 s on one shared H100.", "rev-vdW-DF2 relaxation of a slab in our DFT code, 5 runs (159 atoms): 265 to 715 s each on 16 vCPUs (AMD EPYC, Intel Xeon).", "rev-vdW-DF2 single point on a slab in our DFT code, with a search for lower electronic states, 4 runs (159 to 188 atoms): 45 to 308 s each on 16 vCPUs (AMD EPYC).", "a search for a fragment's poses with the learned potential PET-MAD (125 atoms): 930 s on 16 vCPUs (AMD EPYC).", "a search for a step's saddles with the learned potential PET-MAD, 2 runs (125 to 188 atoms): 2,451 to 4,147 s each on 16 vCPUs (AMD EPYC).", "a search for a fragment's poses among spectators with the learned potential PET-MAD (188 atoms): 947 s on 16 vCPUs (AMD EPYC).", "rev-vdW-DF2 search for a saddle and its ends in our DFT code, with the learned potential PET-MAD choosing the steps (188 atoms): 3,922 s on 16 vCPUs (AMD EPYC).", "r²SCAN+rVV10 single point on a slab in our DFT code, with a search for lower electronic states, 2 runs (159 to 188 atoms): 150 to 341 s each on 16 vCPUs (AMD EPYC).", "optB88-vdW single point on a slab in our DFT code, with a search for lower electronic states, 2 runs (159 to 188 atoms): 100 to 240 s each on 16 vCPUs (Intel Xeon).", "RPBE single point on a slab in our DFT code, with a search for lower electronic states, 2 runs (159 to 188 atoms): 39 to 350 s each on 16 vCPUs (AMD EPYC, Intel Xeon).", "rev-vdW-DF2 force constants of an adsorbate by finite differences in our DFT code, 5 runs (188 atoms): 2,035 to 4,711 s each on 16 vCPUs (AMD EPYC, Intel Xeon)."]}